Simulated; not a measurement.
{"formula": "Mg(O2)F2", "space_group": "C2/m", "property": "relaxed structure and formation energy", "method": {"name": "r²SCAN+rVV10", "program": "dft", "known_error": "On layered crystals in our tests, it missed measured formation enthalpies by 0.08 eV per atom and volumes by 1.9% on average; but in 131 F-rich crystals, r²SCAN+rVV10, mostly without a U, made every volume smaller than the measured one, by 6% on average. Its competing phases and elements may have used any of our builds. Put on one zero, their energies agreed within 0.13 meV per atom in nine of ten, but about one magnetic run in fifty ended in another state."}, "notes": ["DFT took every step of the relaxation. No distortion of lower symmetry was looked for, except any that an order of spins or orbitals brings, so the crystal may be unstable against one.", "The hull is built from a list of measured and predicted phases of these elements, in the same method. Most of those were relaxed by a learned potential and then loosely by DFT, which in a few left the potential's cell as it was.", "The formation energy is relative to hcp Mg, O₂ molecules and F₂ molecules.", "Our list of phases has no other structure of this formula, so none was compared.", "Its gap is called direct or indirect in the zone of the magnetic cell, which is twice as large as the crystal's primitive cell and folds its bands.", "Where the moments lie on non-metals, the gap in r²SCAN+rVV10 can be far narrower than a hybrid functional's.", "r²SCAN+rVV10 can choose the wrong magnetic order, or give one to a crystal that really has none."], "caution": "Some of these results are doubtful; see the notes after them.", "structure": {"cell": {"a": 5.302, "b": 3.046, "c": 8.068, "beta": 89.94}, "sites": [["Mg", "2a", 0, 0, 0], ["O", "4i", 0.0152, 0, 0.4261], ["F", "4i", 0.333, 0, 0.1157]], "relaxed_in": "r²SCAN+rVV10", "before_relaxation": {"source": "a calculated one from the Alexandria database", "space_group": "C2/m", "cell": {"a": 5.445, "b": 3.15, "c": 8.073, "beta": 95.37}, "sites": [["Mg", "2a", 0, 0, 0], ["O", "4i", 0.0343, 0, 0.4295], ["F", "4i", 0.3489, 0, 0.1148]]}}, "values": {"formation_energy_eV_per_atom": -2.269, "energy_above_hull_meV_per_atom": 81, "cohesive_energy_eV_per_atom": 4.13, "band_gap_eV": 2.55, "gap_is_direct": false, "least_direct_gap_eV": 2.8, "density_g_per_cm3": 2.4, "volume_Å3_per_atom": 13.03, "magnetic_order": "antiferromagnetic", "kind_of_order_is_decided_in_this_method": true, "net_moment_μB_per_formula_unit": 0.0, "dimensions_of_bonding": 2, "is_polar": false, "nearest_neighbours_Å": {"O–O": 1.2, "Mg–F": 1.99}, "neighbours": {"Mg": "6 F (4 at 1.99 and 2 at 2.00 Å) [MgF₆ octahedron, angles 80 to 100°]", "O": "1 O at 1.20 Å", "F": "3 Mg (2 at 1.99 and 1 at 2.00 Å)"}, "shortest_distances_of_other_pairs_Å": {"Mg–Mg": 3.05}, "lowest_mixture_of_other_formulas": [{"formula": "MgF2", "space_group": "P4_2/mnm", "share_of_atoms": 0.6, "formation_energy_eV_per_atom": -3.872, "structure_is_from": "the Materials Project"}, {"formula": "O2", "space_group": "C2/m", "share_of_atoms": 0.4, "formation_energy_eV_per_atom": -0.068, "structure_is_from": "the Materials Project"}], "energy_above_that_mixture_meV_per_atom": 81}, "notes_on_the_results": {"notes": ["Through its 6 F, Mg shares edges with 6 Mg. That count leaves out O.", "The strongest bonds, judged by their lengths, form layers and separate O₂ groups, and the shortest contact between those is O–F at 3.02 Å.", "In its magnetic order, a distortion strains the crystal by up to 0.8% and shifts atoms by up to 0.04 Å, which is averaged out in the structure that is given."]}, "run_times": {"relaxation_and_ground_state": ["The learned potential PET-MAD, first guess at the structure, which DFT may not use (5 atoms): 15 s on 4 vCPUs (AMD EPYC).", "r²SCAN+rVV10 single point, 32 runs: from 4 s (5 atoms, 98 k-points, light settings) to 13 s (10 atoms, 60 k-points, spin-polarised, light settings) on 4 vCPUs (AMD EPYC), summing to 4.0 min.", "r²SCAN+rVV10 relaxation, 11 runs (spin-polarised): from 6 s (5 atoms, 576 k-points, 2 steps) to 12 s (10 atoms, 288 k-points, 2 steps) on 16 vCPUs (AMD EPYC), summing to 1.8 min.", "r²SCAN+rVV10 relaxation, 3 runs (5 atoms, spin-polarised): from 8 s (120 k-points, 2 steps) to 14 s (120 k-points, 8 steps) on 4 vCPUs (AMD EPYC), summing to 33 s.", "r²SCAN+rVV10 single point with band energies, 2 runs (10 atoms, 288 k-points, spin-polarised): 12 s (bands at 226 k-points) and 14 s (bands at 60 k-points) on 16 vCPUs (AMD EPYC).", "Together these used 54 vCPU-minutes."]}}